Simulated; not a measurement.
{"formula": "AcZnGeI", "space_group": "R-3m", "property": "effective masses", "method": {"name": "r²SCAN+rVV10 without spin–orbit coupling or phonons, as the bare bands' conductivity masses, averaged over each edge's carriers at 300 K", "program": "The DFT code and BoltzTraP2 26.3.1", "known_error": "In our tests against HSE06 with spin–orbit coupling, r²SCAN's mean masses were 8% off for the electrons of 12 semiconductors and 13% off for the holes of nine, which were mostly too light."}, "notes": ["A carrier's mass is the harmonic mean over directions.", "The distance to the next band is the least at one k-point, among the states within 0.1 eV of the edge.", "Spin–orbit coupling on its heavy atoms can change the masses markedly.", "Spin–orbit coupling splits a degenerate valence top, and can make the holes' density-of-states mass lighter.", "Coordinates of k are in the reciprocal axes of the conventional cell."], "caution": "Some of these results are doubtful; see the notes after them.", "values": {"electron_mass_mₑ": 0.21, "electron_masses_by_direction_mₑ": {"in the ab plane": 0.15, "along c": 1.8}, "electron_density_of_states_mass_mₑ": 0.45, "effective_density_of_conduction_states_at_300_K_per_cm3": 7.5e+18, "conduction_bottom_at": "zone-boundary point k = (0, 0, 1.5)", "distance_to_the_next_conduction_band_eV": 0.49, "hole_mass_mₑ": 1.9, "hole_masses_by_direction_mₑ": {"in the ab plane": 1.3, "along c": 25}, "hole_density_of_states_mass_mₑ": 3.1, "effective_density_of_valence_states_at_300_K_per_cm3": 1.4e+20, "valence_top_at": "Γ", "distance_to_the_next_valence_band_eV": 0.0}, "structure": {"cell": {"a": 4.426, "c": 43.903}, "sites": [["Ac", "6c", 0, 0, 0.0768], ["Zn", "6c", 0, 0, 0.3109], ["Ge", "6c", 0, 0, 0.3701], ["I", "6c", 0, 0, 0.2054]], "relaxed_in": "r²SCAN+rVV10", "starting_structure": "a calculated one from the Alexandria database"}, "ground_state": {"method": "r²SCAN+rVV10", "program": "dft", "energy_above_hull_meV_per_atom": 69, "magnetic_order": "none"}, "notes_on_the_results": {"notes": ["Two bands meet at the valence top, to within 5 meV.", "HSE06 puts the conduction bottom at zone-boundary point k = (0.5, 0, 0.5), so the electrons' masses may differ from these.", "The remaining notes are on the crystal's structure and ground state.", "At its size, the gap in r²SCAN+rVV10 is typically 20 to 40% too narrow, by our tests, and can be under half the real one."]}, "run_times": {"this_property": ["r²SCAN+rVV10 single point with band energies (8 atoms, 98 k-points, bands at 30 k-points): 29 s on 4 vCPUs (Intel Xeon).", "r²SCAN+rVV10 single point with band energies, 5 runs (8 atoms, 98 k-points): from 27 s (bands at 168 k-points) to 56 s (bands at 320 k-points) on 16 vCPUs (Intel Xeon), summing to 3.4 min.", "BoltzTraP2, band interpolation and Boltzmann transport (8 atoms, 4 bands, 559 irreducible k-points): 15 s on 4 vCPUs (AMD EPYC).", "Together these used 57 vCPU-minutes."]}}